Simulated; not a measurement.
{"formula": "LaMnAgGe2", "space_group": "I-4m2", "property": "orbital make-up of the electronic states", "method": {"name": "r²SCAN, with Löwdin's projections of the states", "program": "our DFT code", "known_error": "In our tests on 61 crystals, our DFT code and VASP agreed within 0.05 eV on a centre and 1 point on a share nine times in ten, but another choice of orbitals often changes a share by 10 to 60% of itself, and typically moves a centre by 0.1 eV, or by 0.3 for an early metal's d and 0.7 for a metal's p."}, "notes": ["Our DFT code projects the states on free atoms' orbitals, made orthogonal by Löwdin's method, and our own script averages over energy, so counts and shares are approximate.", "A shell's centre is the mean energy of the middle 80% of its filled states, over all its element's atoms, and its marks are the means around their 10% and 90% points. Its count includes its share of the bonds, so a formally empty shell has one too.", "Energies are from the Fermi level, and states are counted down to −12 eV, or −17 for La 5d, Ge 4s and Ge 4p. A shell may have gaps between its marks, so its centre is a mean and needn't be a level. Weight in a distant band can pull a mark far out, and the centre too.", "Densities of states are of both spins, and are converged to about 5%, except beside narrow peaks and in dips. Those at the Fermi level are averaged over about 0.1 eV, so beside a steep edge they take in its tail.", "The rest of the states lies in shells that aren't named, such as most elements' outer s, or in no orbital, as between the atoms. Most metals' empty p shells aren't projected on, so their neighbours' counts and shares take in part of that weight.", "The d shell of La is wide enough to take in part of the neighbours' states, so its weight in the filled states and at the Fermi level can be too high.", "The f shell of La is empty in the free atom, so its count is mixed in from other states, and its weight in the filled states and at the Fermi level depends much on the projection.", "The remaining notes are on the crystal's structure and ground state.", "r²SCAN can give a metal moments that are too large, or that the real one lacks, and can choose the wrong order."], "structure": {"cell": {"a": 4.322, "c": 10.936}, "sites": [["La", "2a", 0, 0, 0], ["Mn", "2c", 0, 0.5, 0.25], ["Ag", "2d", 0, 0.5, 0.75], ["Ge", "4e", 0, 0, 0.3847]], "relaxed_in": "r²SCAN", "starting_structure": "a calculated one from the Open Quantum Materials Database"}, "values": {"filled_shells": {"La 5d": {"electrons_per_atom": 2.2, "centre_eV": -2.66, "lower_mark_eV": -8.0, "upper_mark_eV": -0.5}, "La 4f": {"electrons_per_atom": 0.2, "centre_eV": -1.79, "lower_mark_eV": -5.5, "upper_mark_eV": -0.2}, "Mn 3d": {"electrons_per_atom": 5.5, "centre_eV": -3.4, "lower_mark_eV": -4.5, "upper_mark_eV": -1.4}, "Ag 4d": {"electrons_per_atom": 9.7, "centre_eV": -5.61, "lower_mark_eV": -6.2, "upper_mark_eV": -4.1}, "Ge 4s": {"electrons_per_atom": 1.4, "centre_eV": -9.1, "lower_mark_eV": -10.5, "upper_mark_eV": -3.9}, "Ge 4p": {"electrons_per_atom": 3.2, "centre_eV": -3.08, "lower_mark_eV": -6.4, "upper_mark_eV": -1.0}}, "states_at_the_fermi_level_per_eV_per_atom": 0.38, "mean_states_per_eV_per_atom_in_ranges_from_the_fermi_level": {"−1.5 to 0 eV": 0.39, "−0.3 to 0 eV": 0.38, "0 to 0.3 eV": 0.38, "0 to 1.5 eV": 0.63}, "shares_at_the_fermi_level_percent": {"La 5d": 30, "Mn 3d": 25, "Ge 4p": 24, "La 4f": 4, "Ag 4d": 4, "Ge 4s": 4, "the rest": 9}, "states_at_the_fermi_level_per_eV_per_atom_of_its_element": {"La 5d": 0.57, "La 4f": 0.085, "Mn 3d": 0.47, "Ag 4d": 0.074, "Ge 4s": 0.034, "Ge 4p": 0.23}}, "ground_state": {"method": "r²SCAN", "program": "our DFT code", "energy_above_hull_meV_per_atom": 26, "magnetic_order": "ferromagnetic"}, "notes_on_the_results": {"notes": ["Within 1.5 eV of the Fermi level the density of states, per eV and atom and averaged over about 0.1 eV, is highest (1.10) at +1.40 eV. Within 1.5 eV of the Fermi level it is lowest (0.23) at −0.45 eV."]}, "run_times": {"this_property": ["Our DFT code, r²SCAN single point with density of states (5 atoms, 9×9×9 k-mesh, 16×16×16 k-mesh for the density of states, spin-polarised): 40 s on 16 vCPUs (AMD EPYC)."]}}